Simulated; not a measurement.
{"formula": "CaGa4O7", "space_group": "Pmn2_1", "property": "spontaneous polarisation and its reversal", "method": {"name": "r²SCAN, by the Berry phase along a path from a relaxed non-polar structure, at 0 K", "program": "The DFT code, with our own scripts for that structure, the path, the branch and the barrier", "known_error": "In our tests on 22 ferroelectric phases, the polarisation at 0 K was typically 28% from the one measured at finite temperature and usually too high, by half or more in all five with barriers under 5 meV per atom. At worst it was 6.6 times the measured one in SrBi₂Ta₂O₉ and 3.5 times in Sn₂P₂S₆, or 1.9 and 2.3 times other published values, which we took up only after seeing those misses. No measurement tests the barrier or the field."}, "notes": ["The polarisation is the change from the reference, a non-polar structure halfway to the reversed crystal, on the one branch that the Berry phase follows over 11 points of a path from there to the crystal, which are interpolated and not relaxed. It is the charge that this route carries, and one that moves other atoms, or turns whole molecules, can give another size or the opposite sign.", "The reference was relaxed with its symmetry held, and is given with its own axes, origin and order of sites.", "The ideal field comes from the path's steepest slope of the energy against the polarisation, with the whole crystal turning over at once. Real crystals switch at far lower fields, by moving the walls between domains, if they don't break down first.", "Of six far references that were found, DFT was given only the two that a learned potential, PET-OMat, chose after relaxing each itself. No value here is the potential's.", "References were sought only in the crystal's primitive cell. An antipolar order that needs a larger cell wasn't tried, and could lie far lower, even below the crystal.", "The remaining notes are on the crystal's structure and ground state.", "The gap in r²SCAN is typically 20 to 30% too narrow, by our tests."], "caution": "Some of these results are doubtful; see the notes after them.", "values": {"spontaneous_polarisation_μC_per_cm2": 83.4, "switching_barrier_upper_bound_meV_per_atom": 64.5, "polar_well_depth_upper_bound_meV_per_atom": -19.8, "ideal_switching_field_upper_bound_MV_per_cm": 30.1, "its_components_along_the_axes_μC_per_cm2": {"c": 83.4}, "quanta_between_branches_μC_per_cm2": {"c": 23.3}, "shifts_along_the_polarisation_Å": {"Ca": 0.82, "Ga1": 0.63, "Ga2": 0.55, "O1": 0.04, "O2": -0.08, "O3": 0.13, "O4": -0.08}, "reference_band_gap_eV": 3.17, "reference_energy_above_the_crystal_meV_per_atom": -19.8, "reference_structure": {"space_group": "Pmmn", "origin_choice": 2, "cell": {"a": 3.832, "b": 13.558, "c": 5.513}, "sites": [["Ca", "2a", 0.25, 0.25, 0.1292], ["Ga", "4e", 0.25, 0.5187, 0.8072], ["Ga", "4e", 0.25, 0.6371, 0.3483], ["O", "2b", 0.25, 0.75, 0.1586], ["O", "4e", 0.25, 0.109, 0.677], ["O", "4e", 0.25, 0.5097, 0.158], ["O", "4e", 0.25, 0.6453, 0.6903]]}}, "structure": {"cell": {"a": 13.138, "b": 5.233, "c": 4.945}, "sites": [["Ca", "2a", 0, 0.057, 0], ["Ga", "4b", 0.1176, 0.6608, 0.462], ["Ga", "4b", 0.2483, 0.1752, 0.4467], ["O", "2a", 0, 0.802, 0.3426], ["O", "4b", 0.124, 0.7597, 0.8193], ["O", "4b", 0.129, 0.3279, 0.3617], ["O", "4b", 0.23, 0.8387, 0.3195]], "relaxed_in": "r²SCAN", "starting_structure": "a calculated one from the Alexandria database"}, "ground_state": {"method": "r²SCAN", "program": "dft", "energy_above_hull_meV_per_atom": 109, "magnetic_order": "none"}, "notes_on_the_results": {"notes": ["The shifts of the crystal's sites run from the reference to the crystal, and are measured from the mean of the O atoms. The largest shift in any direction is 0.90 Å, of Ca.", "Barrier to reversal: at most 64.5 meV per atom, which is the rise out of the reference, since that lies lower. The crystal needs only 44.7 meV per atom, or less, to fall into it, over a hump at 41% of the way. The points between the two are interpolated and not relaxed, and another route could be easier.", "The path has a gap at every point that was calculated.", "The search went on to far references, which take a large shear, or a shift of over 1.2 Å for some atom or 0.56 Å as a root mean square. Their paths' values are printed only for comparison, since a real crystal may well not switch by so long a route.", "A far one, in space group I4/mmm, lies 84.3 meV per atom above the crystal. Its unrelaxed path's barrier is 131 meV per atom, and it carries 83.4 μC/cm².", "A far one, in space group P2/c, lies 136 meV per atom above the crystal. Its unrelaxed path's barrier is 306 meV per atom, and it carries 33.2 μC/cm².", "The reference lies below the crystal, so the crystal is at best metastable.", "The remaining notes are on the crystal's structure and ground state.", "The crystal lies 109 meV per atom above another structure of this formula, a measured one (COD 2002230) in space group C2/c."]}, "run_times": {"this_property": ["r²SCAN relaxation, 5 runs (24 atoms): from 6 s (32 k-points, 2 steps) to 15 s (32 k-points, 9 steps) on 16 vCPUs (AMD EPYC), summing to 54 s.", "r²SCAN relaxation (24 atoms, 32 k-points, 2 steps): 14 s on 4 vCPUs (Intel Xeon).", "r²SCAN single point, 3 runs: from 14 s (12 atoms, 400 k-points) to 33 s (24 atoms, 140 k-points) on 4 vCPUs (Intel Xeon), summing to 71 s.", "r²SCAN single point (24 atoms, 112 k-points): 12 s on 16 vCPUs (Intel Xeon).", "r²SCAN single point with band energies, 3 runs (24 atoms): from 8 s (24 k-points, bands at 20 k-points) to 14 s (24 k-points, bands at 88 k-points) on 16 vCPUs (AMD EPYC), summing to 34 s.", "r²SCAN single point with band energies, 4 runs: from 12 s (12 atoms, 64 k-points, bands at 7 k-points) to 38 s (24 atoms, 32 k-points, bands at 24 k-points) on 4 vCPUs (Intel Xeon), summing to 97 s.", "r²SCAN single point with Berry-phase polarisation, 36 runs (24 atoms): from 20 s to 79 s (both of those: 72 k-points) on 4 vCPUs (Intel Xeon), summing to 29 min.", "The learned potential PET-OMat, screening of polarisation-switching paths (24 atoms, 6 paths): 32 s on 4 vCPUs (Intel Xeon).", "Together these used 2.6 vCPU-hours."]}}